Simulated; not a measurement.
{"formula": "Tl5SbS4Cl2", "space_group": "Amm2", "property": "orbital make-up of the electronic states", "method": {"name": "r²SCAN+rVV10, with Löwdin's projections of the states", "program": "our DFT code", "known_error": "In our tests on 61 crystals, our DFT code and VASP agreed within 0.05 eV on a centre and 1 point on a share nine times in ten, but another choice of orbitals often changes a share by 10 to 60% of itself, and typically moves a centre by 0.1 eV, or by 0.3 for an early metal's d and 0.7 for a metal's p."}, "notes": ["Our DFT code projects the states on free atoms' orbitals, made orthogonal by Löwdin's method, and our own script averages over energy, so counts and shares are approximate.", "A shell's centre is the mean energy of the middle 80% of its filled states, over all its element's atoms, and its marks are the means around their 10% and 90% points. Its count includes its share of the bonds, so a formally empty shell has one too.", "Energies are from the valence-band top, and states are counted down to −17 eV. A shell may have gaps between its marks, so its centre is a mean and needn't be a level. Weight in a distant band can pull a mark far out, and the centre too.", "The shares of the highest filled and the lowest empty state are means over any states that are degenerate with them. Those within 0.3 eV can differ, since a flatter band nearby can outweigh that state.", "The rest of the states lies in shells that aren't named, such as most elements' outer s, or in no orbital, as between the atoms.", "These states are calculated without spin–orbit coupling, which would split Sb 5p and Tl 6p.", "The remaining notes are on the crystal's structure and ground state.", "Without spin–orbit coupling, the gap in r²SCAN+rVV10 of a halide of Tl or Pb is typically about 10% too narrow."], "caution": "The crystal's structure or ground state is in some doubt; see the notes after the results.", "values": {"filled_shells": {"Tl 6s": {"electrons_per_atom": 1.9, "centre_eV": -4.1, "lower_mark_eV": -5.7, "upper_mark_eV": -0.8}, "Tl 6p": {"electrons_per_atom": 0.9, "centre_eV": null, "lower_mark_eV": null, "upper_mark_eV": -1.2}, "Sb 5s": {"electrons_per_atom": 1.3, "centre_eV": -10.78, "lower_mark_eV": -14.3, "upper_mark_eV": -7.3}, "Sb 5p": {"electrons_per_atom": 2.5, "centre_eV": null, "lower_mark_eV": null, "upper_mark_eV": -2.9}, "S 3p": {"electrons_per_atom": 4.6, "centre_eV": -2.18, "lower_mark_eV": -5.5, "upper_mark_eV": -0.7}, "Cl 3p": {"electrons_per_atom": 5.4, "centre_eV": -2.36, "lower_mark_eV": -4.1, "upper_mark_eV": -1.2}}, "shares_within_0.3_eV_of_the_valence_band_top_percent": {"S 3p": 46, "Tl 6s": 29, "Cl 3p": 16, "Tl 6p": 5, "Sb 5p": 1, "the rest": 2}, "shares_within_0.3_eV_of_the_conduction_band_bottom_percent": {"S 3p": 39, "Tl 6p": 24, "Sb 5s": 21, "Sb 5p": 3, "Tl 6s": 2, "Cl 3p": 1, "the rest": 10}, "shares_of_the_highest_filled_state_percent": {"Tl 6s": 39, "S 3p": 37, "Cl 3p": 21, "Tl 6p": 2, "the rest": 1}, "shares_of_the_lowest_empty_state_percent": {"S 3p": 33, "Tl 6p": 31, "Sb 5s": 20, "Sb 5p": 2, "Cl 3p": 2, "Tl 6s": 1, "the rest": 11}}, "structure": {"cell": {"a": 9.85, "b": 9.74, "c": 7.547}, "sites": [["Tl", "2a", 0, 0, 0], ["Tl", "8f", 0.2532, 0.1851, 0.4156], ["Sb", "2b", 0.5, 0, 0.8638], ["S", "4c", 0.2996, 0, 0.0333], ["S", "4e", 0.5, 0.1999, 0.6927], ["Cl", "4d", 0, 0.1993, 0.6959]], "relaxed_in": "r²SCAN+rVV10", "starting_structure": "a calculated one from the Alexandria database"}, "ground_state": {"method": "r²SCAN+rVV10", "program": "our DFT code", "energy_above_hull_meV_per_atom": 43, "magnetic_order": "none"}, "notes_on_the_results": {"notes": ["Part of Tl 6p lies far down, among the s bands, which pull its lower mark down to −13.6 eV, and can pull its centre too, which comes out at −4.33 eV, so neither is given as a value.", "Part of Sb 5p lies far down, among the s bands, which pull its lower mark down to −12.5 eV, and can pull its centre too, which comes out at −6.16 eV, so neither is given as a value.", "The remaining notes are on the crystal's structure and ground state.", "The crystal's relaxation moved far from the starting structure."]}, "run_times": {"this_property": ["Our DFT code, r²SCAN+rVV10 single point with density of states (12 atoms, 75 k-points, 600-point k-mesh for the density of states): 68 s on 16 vCPUs (Intel Xeon)."]}}